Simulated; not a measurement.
{"formula": "C2H2Cl2N2PbS2", "space_group": "P2_12_12_1", "property": "effective masses", "method": {"name": "r²SCAN+rVV10 without spin–orbit coupling or phonons, as the bare bands' conductivity masses, averaged over each edge's carriers at 300 K", "program": "The DFT code and BoltzTraP2 26.3.1"}, "notes": ["A carrier's mass is the harmonic mean over directions.", "The distance to the next band is the least at one k-point, among the states within 0.1 eV of the edge.", "Spin–orbit coupling on its heavy atoms can change the masses markedly.", "Spin–orbit coupling splits a degenerate valence top, and can make the holes' density-of-states mass lighter.", "Coordinates of k are in the reciprocal axes of the conventional cell.", "The remaining notes are on the crystal's structure and ground state.", "Without spin–orbit coupling, the gap in r²SCAN+rVV10 of a halide of Tl or Pb is typically about 10% too narrow.", "With spin–orbit coupling a gap in r²SCAN+rVV10 is usually too narrow, so it needn't be nearer the real one than the gap without."], "caution": "Some of these results are doubtful; see the notes after them.", "values": {"electron_mass_mₑ": 5.8, "electron_masses_by_direction_mₑ": {"along c": 3.4, "along b": 8.6, "along a": 9.9}, "electron_density_of_states_mass_mₑ": 7.0, "effective_density_of_conduction_states_at_300_K_per_cm3": 4.6e+20, "conduction_bottom_at": "Γ", "distance_to_the_next_conduction_band_eV": 0.0, "hole_mass_mₑ": 2.9, "hole_masses_by_direction_mₑ": {"along b": 1.3, "along a": 4.6, "along c": 21}, "hole_density_of_states_mass_mₑ": 4.0, "effective_density_of_valence_states_at_300_K_per_cm3": 2e+20, "valence_top_at": "zone-boundary point k = (0, 0.5, 0)", "distance_to_the_next_valence_band_eV": 0.0}, "structure": {"cell": {"a": 4.069, "b": 8.346, "c": 21.941}, "sites": [["Pb", "4a", 0.0486, 0.0411, 0.4507], ["C", "4a", 0.0806, 0.1306, 0.2333], ["C", "4a", 0.186, 0.8206, 0.6328], ["N", "4a", 0.1931, -0.001, 0.2101], ["N", "4a", 0.1747, 0.9711, 0.6547], ["H", "4a", -0.0354, 0.137, 0.2776], ["H", "4a", 0.0922, 0.0683, 0.6308], ["S", "4a", 0.0618, 0.7601, 0.5634], ["S", "4a", 0.1329, 0.298, 0.1885], ["Cl", "4a", 0.0521, 0.3569, 0.6357], ["Cl", "4a", 0.0626, 0.3856, 0.4595]], "relaxed_in": "r²SCAN+rVV10", "starting_structure": "a measured one from the Crystallography Open Database"}, "ground_state": {"method": "r²SCAN+rVV10", "program": "dft", "energy_above_hull_meV_per_atom": 212, "magnetic_order": "none"}, "notes_on_the_results": {"notes": ["Two bands meet at the valence top, to within 5 meV.", "With spin–orbit coupling the conduction bottom is at a point near k = (0.06, 0.17, 0), so the electrons' masses may differ from these."], "on_the_method": {"known_error": "We have no test on bands as narrow as its electrons', whose masses depend strongly on the functional, and whose real carriers often hop as small polarons."}}, "run_times": {"this_property": ["r²SCAN+rVV10 single point with band energies, 7 runs (44 atoms, 16 k-points): from 11 s (bands at 1 k-point) to 2.6 min (bands at 320 k-points) on 16 vCPUs (AMD EPYC), summing to 10 min.", "BoltzTraP2, band interpolation and Boltzmann transport (44 atoms, 12 bands, 539 irreducible k-points): 13 s on 4 vCPUs (AMD EPYC).", "Together these used 2.7 vCPU-hours."]}}